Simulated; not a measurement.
{"material": "TiN(001) on In₂O₃(01−12) (corundum structure)", "family": "metal films on oxides and halides", "design": {"metal": "TiN(001)", "substrate": "rh-In2O3(01-12)"}, "interface": "TiN(001) on In₂O₃(01−12) (corundum structure)", "metal_structure": "rock salt", "model": "A clean film on a clean face, at 0 K. It is strained to a common cell with at least six of its atoms to a layer, and never to a smaller one or a multiple of that, even where the two lattices match, so it usually meets the face at many different sites. The work of adhesion is the work to part them, or twice the metal's surface energy if that is less. The contact angle follows from it by the Young–Dupré equation.", "method": "r²SCAN+rVV10 with PAW at 450 eV, in the DFT code. The learned potential PET-MAD searched for the face's reconstruction and the film's placing, and DFT relaxed the lowest that it found, with the ceramic's lower half held and the film's outer layers rigid. There is no dipole correction. Each material's crystal and surface energy, and an insulator's band edges, were calculated once beforehand, and aren't among this design's timed runs.", "check_against_measurements": {"summary": "The work of adhesion was compared with published wetting, mostly read at second hand (Harding 1970, Ogino 1973, Li 1992, Gladkikh 2015, and others). Nearly all is of liquid drops, whose works were divided by 0.78, the median ratio of the liquids' measured tensions to the calculated surface energies. On 46 pairs, changes were 0.73 J/m² off, against 0.84 for predicting none, but changes of substrate alone were no better than predicting none, and Fe, Co and Ni on silica came out about 1 J/m² too low. So the least change is supported only for a change of metal. A single contact angle, fitted to all pairs, does better, at 0.60. Pairs that reacted in the laboratory were left out, though some are allowed here, such as Ti on MgO. The angle was not scored, and the height and the barrier are unchecked. Three pairs that were found later, on Y₂O₃ and BaTiO₃, were missed by 0.4 to 0.6 J/m², and leave those figures nearly as they are. Only 16 of the listed crystals were compared, so the rest are unchecked, as are films of Sb, Bi and compounds.", "properties": {"work of adhesion": {"bar": "missed, with an error in a change of 0.73 J/m² where at most 0.45 was allowed, and 73% of signs right where 80% were needed", "least_change_taken_as_resolved": "0.8 J/m²"}}, "failed": {"a work of adhesion's change between two substrates": "an error in a change of 0.68 J/m², against a bar of 0.45 and 0.60 for predicting no change"}}, "warnings": ["A barrier below about 1 eV may be no barrier at all, since r²SCAN's Fermi level stops near its own conduction edge, which lies up to 0.8 eV below HSE06's.", "The film is perfectly ordered, and none of its elements is let gather at a face. Its contact angle is only formal."], "caution": "Some of these results are doubtful; see the notes after them.", "work_of_adhesion_J_per_m2": 1.88, "work_to_part_J_per_m2": 1.88, "work_to_part_before_sides_relax_J_per_m2": 4.09, "work_to_part_by_PET_MAD_J_per_m2": 1.23, "given_back_as_sides_relax_J_per_m2": {"film": 0.81, "ceramic": 1.41}, "contact_angle_degrees": 87, "metal_surface_energy_J_per_m2": 1.78, "ceramic_surface_energy_mean_of_both_faces_J_per_m2": 1.52, "first_layer_above_highest_ceramic_atom_angstrom": 1.93, "first_layer_to_nearest_ceramic_atom": {"N–O": {"least_angstrom": 2.61, "mean_angstrom": 2.84, "film_atoms": 14, "film_atoms_near_the_least": 12, "near_means_within_angstrom": 0.35}, "N–In": {"least_angstrom": 2.55, "mean_angstrom": 3.13, "film_atoms": 14, "film_atoms_near_the_least": 4, "near_means_within_angstrom": 0.35}, "Ti–O": {"least_angstrom": 1.77, "mean_angstrom": 2.55, "film_atoms": 14, "film_atoms_near_the_least": 8, "near_means_within_angstrom": 0.35}, "Ti–In": {"least_angstrom": 2.82, "mean_angstrom": 3.12, "film_atoms": 14, "film_atoms_near_the_least": 8, "near_means_within_angstrom": 0.35}}, "in_the_top_angstrom_of_a_cell_of_the_bare_face": "2 O and 2 In", "area_angstrom2": 127.1, "film_principal_strains": [0.0514, -0.033], "angle_as_laid_between_film_shortest_in_plane_bond_and_face_shortest_repeat_degrees": 42.6, "k_mesh": [5, 1, 1], "electron_barrier_with_HSE06_edges_eV": -0.78, "ceramic_HSE06_gap_on_its_mesh_eV": 2.8, "barrier_range_over_the_middle_atoms_eV": 0.56, "barrier_definition": "The bulk's HSE06 conduction edge, lined up on the electrostatic potential at the slab's middle atoms, less the slab's r²SCAN+rVV10 Fermi level. The range is the span of those atoms' line-ups. That span is between single sites of a thin, relaxed slab, and isn't the mean's error. In 173 test designs the innermost atoms alone moved the mean by at most about 0.25 eV.", "bulk_HSE06_and_r2SCAN_edges_seconds_on_16_CPUs": 55, "structure_relaxed_by_PET_MAD": {"cell_angstrom": [[0.0, 5.778, 0.0], [-21.989, 0.0, 0.0], [0.0, 0.0, 29.843]], "elements": ["O", "O", "O", "O", "O", "O", "O", "O", "In", "In", "In", "In", "In", "In", "In", "In", "O", "O", "O", "O", "O", "O", "O", "O", "In", "In", "In", "In", "In", "In", "In", "In", "O", "O", "O", "O", "O", "O", "O", "O", "O", "O", "O", "O", "O", "O", "O", "O", "In", "In", "In", "In", "In", "In", "In", "In", "O", "O", "O", "O", "O", "O", "O", "O", "In", "In", "In", "In", "In", "In", "In", "In", "O", "O", "O", "O", "O", "O", "O", "O", "O", "O", "O", "O", "O", "O", "O", "O", "In", "In", "In", "In", "In", "In", "In", "In", "O", "O", "O", "O", "O", "O", "O", "O", "In", "In", "In", "In", "In", "In", "In", "In", "O", "O", "O", "O", "O", "O", "O", "O", "Ti", "Ti", "Ti", "Ti", "Ti", "Ti", "Ti", "Ti", "Ti", "Ti", "Ti", "Ti", "Ti", "Ti", "N", "N", "N", "N", "N", "N", "N", "N", "N", "N", "N", "N", "N", "N", "Ti", "Ti", "Ti", "Ti", "Ti", "Ti", "Ti", "Ti", "Ti", "Ti", "Ti", "Ti", "Ti", "Ti", "N", "N", "N", "N", "N", "N", "N", "N", "N", "N", "N", "N", "N", "N", "Ti", "Ti", "Ti", "Ti", "Ti", "Ti", "Ti", "Ti", "Ti", "Ti", "Ti", "Ti", "Ti", "Ti", "N", "N", "N", "N", "N", "N", "N", "N", "N", "N", "N", "N", "N", "N", "Ti", "Ti", "Ti", "Ti", "Ti", "Ti", "Ti", "Ti", "Ti", "Ti", "Ti", "Ti", "Ti", "Ti", "N", "N", "N", "N", "N", "N", "N", "N", "N", "N", "N", "N", "N", "N"], "positions_angstrom": [[-14.564, 4.714, 5.5], [-9.067, 4.714, 5.5], [-3.57, 4.714, 5.5], [-20.062, 4.714, 5.5], [-15.674, 1.825, 5.5], [-10.177, 1.825, 5.5], [-4.679, 1.825, 5.5], [-21.171, 1.825, 5.5], [-13.867, 0.891, 5.866], [-8.369, 0.891, 5.866], [-2.872, 0.891, 5.866], [-19.364, 0.891, 5.866], [-16.372, 3.78, 5.866], [-10.874, 3.78, 5.866], [-5.377, 3.78, 5.866], [-21.869, 3.78, 5.866], [-12.11, 5.388, 6.536], [-6.613, 5.388, 6.536], [-1.116, 5.388, 6.536], [-17.608, 5.388, 6.536], [-12.63, 2.499, 6.536], [-7.133, 2.499, 6.536], [-1.636, 2.499, 6.536], [-18.128, 2.499, 6.536], [-13.728, 4.092, 7.462], [-8.23, 4.092, 7.462], [-2.733, 4.092, 7.462], [-19.225, 4.092, 7.462], [-16.51, 1.202, 7.462], [-11.013, 1.202, 7.462], [-5.516, 1.202, 7.462], [-0.019, 1.202, 7.462], [-14.567, 0.398, 7.88], [-9.07, 0.398, 7.88], [-3.573, 0.398, 7.88], [-20.065, 0.398, 7.88], [-15.671, 3.287, 7.88], [-10.173, 3.287, 7.88], [-4.676, 3.287, 7.88], [-21.168, 3.287, 7.88], [-11.818, 1.434, 9.427], [-6.321, 1.434, 9.427], [-0.824, 1.434, 9.427], [-17.316, 1.434, 9.427], [-12.921, 4.324, 9.427], [-7.424, 4.324, 9.427], [-1.926, 4.324, 9.427], [-18.418, 4.324, 9.427], [-16.492, 3.504, 9.801], [-10.994, 3.504, 9.801], [-5.497, 3.504, 9.801], [0.0, 3.504, 9.801], [-13.745, 0.615, 9.801], [-8.248, 0.615, 9.801], [-2.75, 0.615, 9.801], [-19.242, 0.615, 9.801], [-14.863, 2.204, 10.639], [-9.366, 2.204, 10.639], [-3.868, 2.204, 10.639], [-20.36, 2.204, 10.639], [-15.372, 5.093, 10.639], [-9.875, 5.093, 10.639], [-4.378, 5.093, 10.639], [-20.869, 5.093, 10.639], [-16.504, 0.884, 11.408], [-10.993, 0.904, 11.43], [-5.485, 0.922, 11.485], [-0.006, 0.904, 11.464], [-13.733, 3.773, 11.408], [-8.242, 3.794, 11.462], [-2.763, 3.812, 11.485], [-19.244, 3.794, 11.43], [-11.823, 2.94, 11.809], [-6.32, 2.974, 11.924], [-0.837, 2.964, 11.882], [-17.346, 2.928, 11.785], [-12.891, 0.038, 11.787], [-7.411, 0.074, 11.882], [-1.929, 0.086, 11.928], [-18.414, 0.05, 11.811], [-14.589, 3.985, 13.38], [-9.084, 4.03, 13.478], [-3.548, 4.025, 13.512], [-20.024, 4.036, 13.45], [-15.652, 1.098, 13.381], [-10.214, 1.148, 13.449], [-4.705, 1.137, 13.512], [-21.157, 1.144, 13.479], [-13.761, 0.261, 13.657], [-8.301, 0.336, 13.768], [-2.736, 0.355, 13.882], [-19.212, 0.324, 13.725], [-16.482, 3.153, 13.658], [-11.032, 3.214, 13.724], [-5.518, 3.245, 13.878], [0.049, 3.227, 13.77], [-12.202, 4.728, 14.541], [-6.782, 4.786, 14.841], [-1.053, 4.792, 14.822], [-17.527, 4.795, 14.553], [-12.715, 1.905, 14.55], [-7.2, 1.903, 14.821], [-1.471, 1.9, 14.844], [-18.04, 1.84, 14.54], [-13.893, 3.474, 15.382], [-8.476, 3.518, 15.54], [-2.699, 3.534, 15.515], [-18.999, 3.519, 15.387], [-16.349, 0.586, 15.38], [-11.24, 0.628, 15.382], [-5.557, 0.644, 15.514], [-21.768, 0.632, 15.54], [-14.392, 5.498, 15.809], [-9.669, 5.256, 16.013], [-3.804, 5.352, 15.927], [-19.971, 5.354, 15.925], [-15.854, 2.609, 15.811], [-10.274, 2.463, 15.926], [-4.449, 2.459, 15.931], [-20.57, 2.365, 16.016], [-29.23, 5.242, 18.187], [-26.038, 5.27, 17.969], [-23.008, 5.234, 18.204], [-19.82, 5.278, 17.935], [-16.72, 5.284, 18.172], [-13.639, 5.313, 17.979], [-32.249, 5.244, 17.96], [-29.227, 8.123, 18.204], [-26.198, 8.159, 17.966], [-23.006, 8.131, 18.189], [-19.99, 8.134, 17.957], [-16.613, 8.202, 17.983], [-13.523, 8.174, 18.17], [-32.414, 8.165, 17.935], [-27.709, 6.678, 17.916], [-24.534, 6.711, 18.051], [-21.508, 6.671, 17.996], [-18.277, 6.724, 17.965], [-15.129, 6.746, 18.083], [-11.964, 6.705, 17.85], [-30.75, 6.719, 18.092], [-27.7, 3.822, 18.048], [-24.525, 3.789, 17.917], [-21.485, 3.83, 18.089], [-18.28, 3.817, 17.852], [-15.118, 3.858, 18.084], [-11.965, 3.835, 17.965], [-30.726, 3.781, 17.998], [-30.859, 6.705, 20.148], [-27.641, 6.693, 20.138], [-24.598, 6.705, 20.146], [-21.388, 6.696, 20.146], [-18.295, 6.732, 20.089], [-15.128, 6.726, 20.144], [-11.948, 6.696, 20.083], [-30.85, 3.806, 20.148], [-27.641, 3.817, 20.145], [-24.599, 3.803, 20.139], [-21.38, 3.817, 20.147], [-18.304, 3.806, 20.084], [-15.119, 3.838, 20.144], [-11.956, 3.844, 20.088], [-29.245, 5.254, 20.137], [-26.11, 5.256, 20.094], [-22.994, 5.253, 20.147], [-19.835, 5.263, 20.077], [-16.714, 5.276, 20.128], [-13.542, 5.281, 20.072], [-32.381, 5.261, 20.084], [-29.241, 8.142, 20.147], [-26.125, 8.145, 20.094], [-22.99, 8.144, 20.137], [-19.854, 8.15, 20.082], [-16.702, 8.17, 20.072], [-13.531, 8.165, 20.127], [-32.399, 8.152, 20.077], [-29.259, 5.265, 22.23], [-26.118, 5.265, 22.23], [-22.976, 5.265, 22.23], [-19.835, 5.265, 22.23], [-16.694, 5.265, 22.23], [-13.552, 5.265, 22.23], [-32.4, 5.265, 22.23], [-29.259, 8.154, 22.23], [-26.118, 8.154, 22.23], [-22.976, 8.154, 22.23], [-19.835, 8.154, 22.23], [-16.694, 8.154, 22.23], [-13.552, 8.154, 22.23], [-32.4, 8.154, 22.23], [-27.688, 6.709, 22.23], [-24.547, 6.709, 22.23], [-21.406, 6.709, 22.23], [-18.264, 6.709, 22.23], [-15.123, 6.709, 22.23], [-11.982, 6.709, 22.23], [-30.83, 6.709, 22.23], [-27.688, 3.82, 22.23], [-24.547, 3.82, 22.23], [-21.406, 3.82, 22.23], [-18.264, 3.82, 22.23], [-15.123, 3.82, 22.23], [-11.982, 3.82, 22.23], [-30.83, 3.82, 22.23], [-30.83, 6.709, 24.343], [-27.688, 6.709, 24.343], [-24.547, 6.709, 24.343], [-21.406, 6.709, 24.343], [-18.264, 6.709, 24.343], [-15.123, 6.709, 24.343], [-11.982, 6.709, 24.343], [-30.83, 3.82, 24.343], [-27.688, 3.82, 24.343], [-24.547, 3.82, 24.343], [-21.406, 3.82, 24.343], [-18.264, 3.82, 24.343], [-15.123, 3.82, 24.343], [-11.982, 3.82, 24.343], [-29.259, 5.265, 24.343], [-26.118, 5.265, 24.343], [-22.976, 5.265, 24.343], [-19.835, 5.265, 24.343], [-16.694, 5.265, 24.343], [-13.552, 5.265, 24.343], [-32.4, 5.265, 24.343], [-29.259, 8.154, 24.343], [-26.118, 8.154, 24.343], [-22.976, 8.154, 24.343], [-19.835, 8.154, 24.343], [-16.694, 8.154, 24.343], [-13.552, 8.154, 24.343], [-32.4, 8.154, 24.343]]}, "structure_relaxed_by_DFT": {"cell_angstrom": [[0.0, 5.778, 0.0], [-21.989, 0.0, 0.0], [0.0, 0.0, 29.843]], "elements": ["O", "O", "O", "O", "O", "O", "O", "O", "In", "In", "In", "In", "In", "In", "In", "In", "O", "O", "O", "O", "O", "O", "O", "O", "In", "In", "In", "In", "In", "In", "In", "In", "O", "O", "O", "O", "O", "O", "O", "O", "O", "O", "O", "O", "O", "O", "O", "O", "In", "In", "In", "In", "In", "In", "In", "In", "O", "O", "O", "O", "O", "O", "O", "O", "In", "In", "In", "In", "In", "In", "In", "In", "O", "O", "O", "O", "O", "O", "O", "O", "O", "O", "O", "O", "O", "O", "O", "O", "In", "In", "In", "In", "In", "In", "In", "In", "O", "O", "O", "O", "O", "O", "O", "O", "In", "In", "In", "In", "In", "In", "In", "In", "O", "O", "O", "O", "O", "O", "O", "O", "Ti", "Ti", "Ti", "Ti", "Ti", "Ti", "Ti", "Ti", "Ti", "Ti", "Ti", "Ti", "Ti", "Ti", "N", "N", "N", "N", "N", "N", "N", "N", "N", "N", "N", "N", "N", "N", "Ti", "Ti", "Ti", "Ti", "Ti", "Ti", "Ti", "Ti", "Ti", "Ti", "Ti", "Ti", "Ti", "Ti", "N", "N", "N", "N", "N", "N", "N", "N", "N", "N", "N", "N", "N", "N", "Ti", "Ti", "Ti", "Ti", "Ti", "Ti", "Ti", "Ti", "Ti", "Ti", "Ti", "Ti", "Ti", "Ti", "N", "N", "N", "N", "N", "N", "N", "N", "N", "N", "N", "N", "N", "N", "Ti", "Ti", "Ti", "Ti", "Ti", "Ti", "Ti", "Ti", "Ti", "Ti", "Ti", "Ti", "Ti", "Ti", "N", "N", "N", "N", "N", "N", "N", "N", "N", "N", "N", "N", "N", "N"], "positions_angstrom": [[-14.564, 4.714, 5.5], [-9.067, 4.714, 5.5], [-3.57, 4.714, 5.5], [-20.062, 4.714, 5.5], [-15.674, 1.825, 5.5], [-10.177, 1.825, 5.5], [-4.679, 1.825, 5.5], [-21.171, 1.825, 5.5], [-13.867, 0.891, 5.866], [-8.369, 0.891, 5.866], [-2.872, 0.891, 5.866], [-19.364, 0.891, 5.866], [-16.372, 3.78, 5.866], [-10.874, 3.78, 5.866], [-5.377, 3.78, 5.866], [-21.869, 3.78, 5.866], [-12.11, 5.388, 6.536], [-6.613, 5.388, 6.536], [-1.116, 5.388, 6.536], [-17.608, 5.388, 6.536], [-12.63, 2.499, 6.536], [-7.133, 2.499, 6.536], [-1.636, 2.499, 6.536], [-18.128, 2.499, 6.536], [-13.728, 4.092, 7.462], [-8.23, 4.092, 7.462], [-2.733, 4.092, 7.462], [-19.225, 4.092, 7.462], [-16.51, 1.202, 7.462], [-11.013, 1.202, 7.462], [-5.516, 1.202, 7.462], [-0.019, 1.202, 7.462], [-14.567, 0.398, 7.88], [-9.07, 0.398, 7.88], [-3.573, 0.398, 7.88], [-20.065, 0.398, 7.88], [-15.671, 3.287, 7.88], [-10.173, 3.287, 7.88], [-4.676, 3.287, 7.88], [-21.168, 3.287, 7.88], [-11.818, 1.434, 9.427], [-6.321, 1.434, 9.427], [-0.824, 1.434, 9.427], [-17.316, 1.434, 9.427], [-12.921, 4.324, 9.427], [-7.424, 4.324, 9.427], [-1.926, 4.324, 9.427], [-18.418, 4.324, 9.427], [-16.492, 3.504, 9.801], [-10.994, 3.504, 9.801], [-5.497, 3.504, 9.801], [0.0, 3.504, 9.801], [-13.745, 0.615, 9.801], [-8.248, 0.615, 9.801], [-2.75, 0.615, 9.801], [-19.242, 0.615, 9.801], [-14.863, 2.204, 10.639], [-9.366, 2.204, 10.639], [-3.868, 2.204, 10.639], [-20.36, 2.204, 10.639], [-15.372, 5.093, 10.639], [-9.875, 5.093, 10.639], [-4.378, 5.093, 10.639], [-20.869, 5.093, 10.639], [-16.5, 0.888, 11.479], [-11.009, 0.895, 11.464], [-5.461, 0.933, 11.493], [-0.004, 0.904, 11.467], [-13.737, 3.778, 11.479], [-8.243, 3.794, 11.467], [-2.786, 3.822, 11.493], [-19.226, 3.784, 11.465], [-11.794, 2.96, 11.763], [-6.319, 2.98, 11.848], [-0.874, 2.954, 11.802], [-17.304, 2.938, 11.795], [-12.931, 0.049, 11.794], [-7.372, 0.065, 11.802], [-1.928, 0.091, 11.848], [-18.442, 0.07, 11.763], [-14.564, 3.998, 13.527], [-8.976, 4.075, 13.534], [-3.608, 4.15, 13.494], [-20.166, 4.063, 13.429], [-15.671, 1.109, 13.526], [-10.069, 1.176, 13.427], [-4.642, 1.26, 13.494], [-21.26, 1.185, 13.535], [-13.768, 0.258, 13.736], [-8.162, 0.376, 13.704], [-2.71, 0.443, 13.782], [-19.342, 0.339, 13.651], [-16.466, 3.144, 13.735], [-10.895, 3.23, 13.649], [-5.54, 3.333, 13.784], [-0.084, 3.264, 13.704], [-12.078, 4.728, 14.407], [-6.642, 4.929, 14.722], [-1.147, 4.859, 14.66], [-17.701, 4.771, 14.284], [-12.533, 1.883, 14.286], [-7.102, 1.97, 14.662], [-1.607, 2.04, 14.72], [-18.155, 1.836, 14.405], [-13.563, 3.377, 15.492], [-8.277, 3.588, 15.658], [-2.741, 3.671, 15.514], [-19.045, 3.53, 15.299], [-16.671, 0.482, 15.488], [-11.184, 0.644, 15.297], [-5.508, 0.782, 15.515], [-21.963, 0.698, 15.657], [-13.74, 5.778, 16.046], [-9.734, 5.331, 16.203], [-3.812, 5.48, 16.062], [-19.918, 5.424, 16.047], [-16.511, 2.895, 16.05], [-10.317, 2.537, 16.048], [-4.437, 2.591, 16.062], [-20.5, 2.441, 16.203], [-29.24, 5.457, 18.277], [-25.994, 5.457, 18.042], [-22.94, 5.473, 18.25], [-19.774, 5.453, 17.919], [-16.658, 5.562, 18.22], [-13.6, 5.588, 17.8], [-32.256, 5.41, 18.052], [-29.288, 8.361, 18.25], [-26.234, 8.346, 18.042], [-22.99, 8.347, 18.277], [-19.972, 8.301, 18.052], [-16.645, 8.475, 17.804], [-13.58, 8.452, 18.219], [-32.453, 8.341, 17.922], [-27.728, 6.887, 18.028], [-24.538, 6.914, 18.218], [-21.376, 6.891, 18.275], [-18.293, 6.953, 18.17], [-15.114, 7.006, 18.215], [-11.98, 6.952, 18.11], [-30.794, 6.924, 18.239], [-27.691, 4.025, 18.218], [-24.501, 3.998, 18.028], [-21.434, 4.035, 18.238], [-18.262, 4.064, 18.113], [-15.126, 4.117, 18.216], [-11.945, 4.064, 18.17], [-30.852, 4.001, 18.274], [-30.879, 6.938, 20.287], [-27.637, 6.912, 20.246], [-24.597, 6.915, 20.271], [-21.346, 6.904, 20.29], [-18.271, 6.954, 20.244], [-15.118, 6.967, 20.271], [-11.974, 6.923, 20.244], [-30.883, 4.015, 20.29], [-27.632, 4.026, 20.27], [-24.592, 4.024, 20.246], [-21.35, 4.049, 20.287], [-18.266, 4.035, 20.245], [-15.123, 4.078, 20.271], [-11.97, 4.064, 20.243], [-29.249, 5.476, 20.236], [-26.11, 5.472, 20.219], [-22.976, 5.474, 20.249], [-19.806, 5.481, 20.22], [-16.696, 5.51, 20.244], [-13.545, 5.51, 20.232], [-32.401, 5.487, 20.235], [-29.253, 8.363, 20.249], [-26.119, 8.362, 20.219], [-22.98, 8.365, 20.236], [-19.828, 8.377, 20.236], [-16.695, 8.399, 20.231], [-13.544, 8.399, 20.244], [-32.424, 8.37, 20.219], [-29.256, 5.491, 22.36], [-26.115, 5.491, 22.36], [-22.973, 5.491, 22.36], [-19.832, 5.491, 22.36], [-16.691, 5.491, 22.36], [-13.55, 5.491, 22.36], [-32.397, 5.491, 22.36], [-29.256, 8.38, 22.36], [-26.115, 8.38, 22.36], [-22.973, 8.38, 22.36], [-19.832, 8.38, 22.36], [-16.691, 8.38, 22.36], [-13.55, 8.38, 22.36], [-32.397, 8.38, 22.36], [-27.685, 6.935, 22.36], [-24.544, 6.935, 22.36], [-21.403, 6.935, 22.36], [-18.261, 6.935, 22.36], [-15.12, 6.935, 22.36], [-11.979, 6.935, 22.36], [-30.827, 6.935, 22.36], [-27.685, 4.046, 22.36], [-24.544, 4.046, 22.36], [-21.403, 4.046, 22.36], [-18.261, 4.046, 22.36], [-15.12, 4.046, 22.36], [-11.979, 4.046, 22.36], [-30.827, 4.046, 22.36], [-30.827, 6.935, 24.473], [-27.685, 6.935, 24.473], [-24.544, 6.935, 24.473], [-21.403, 6.935, 24.473], [-18.261, 6.935, 24.473], [-15.12, 6.935, 24.473], [-11.979, 6.935, 24.473], [-30.827, 4.046, 24.473], [-27.685, 4.046, 24.473], [-24.544, 4.046, 24.473], [-21.403, 4.046, 24.473], [-18.261, 4.046, 24.473], [-15.12, 4.046, 24.473], [-11.979, 4.046, 24.473], [-29.256, 5.491, 24.473], [-26.115, 5.491, 24.473], [-22.973, 5.491, 24.473], [-19.832, 5.491, 24.473], [-16.691, 5.491, 24.473], [-13.55, 5.491, 24.473], [-32.397, 5.491, 24.473], [-29.256, 8.38, 24.473], [-26.115, 8.38, 24.473], [-22.973, 8.38, 24.473], [-19.832, 8.38, 24.473], [-16.691, 8.38, 24.473], [-13.55, 8.38, 24.473], [-32.397, 8.38, 24.473]]}, "notes_on_the_results": {"known_limit": "The size of a negative barrier is unsure. Such a value says only that this method finds no barrier, with r²SCAN+rVV10's Fermi level above even HSE06's bulk conduction edge. Electrons can then enter the ceramic and bend its bands over 1 to 3 nm, so the value depends on the depth at which it's read, which here is the middle of a thin slab. On TiO₂ and titanates, and less so on NaTaO₃ and WO₃, a negative value may come more from the line-up than from bending, as it depends on which atoms place the edge. Which atoms place the edge correctly wasn't established.", "warnings": ["The ceramic's top, from which the height is taken, is at its highest O, and 0.43 Å above the bare face's. Of the atoms in its outer 1 Å, 8 of 8 O have risen by 0.27 to 0.43 Å, 4 of 8 In have risen by 0.11 to 0.25 Å and 2 of 8 In have sunk by 0.11 Å. The rest have kept their heights within 0.1 Å."]}, "run_times": ["search of a film's placings with PET-MAD (232 atoms): 134 s on 16 vCPUs (AMD EPYC).", "r²SCAN+rVV10 relaxation of a slab, 6 runs (112 to 232 atoms): 63 to 2,497 s each on 16 vCPUs (AMD EPYC, Intel Xeon).", "r²SCAN+rVV10 levels of a slab (232 atoms): 173 s on 16 vCPUs (Intel Xeon)."]}